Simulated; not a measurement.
{"material": "amorphous Ta₀.₇Si₀.₃O₁.₄₃N₀.₆₁ on InAlAs₂", "family": "amorphous insulators on silicon, germanium and other cubic channels", "design": {"channel": "InAlAs2", "host": "Ta", "guest": "Si", "share": 0.3, "nitrogen": 0.3}, "what": "one cell of amorphous Ta₀.₇Si₀.₃O₁.₄₃N₀.₆₁", "formula": "Ta24N20O50Si10", "method": "Quenched from the melt with the learned potential PET-MAD, which also gave the vibrations, and relaxed with its cell in r²SCAN (our DFT code). The gap with vibrations is from one snapshot, so its difference from the gap at rest is noisy. A gap is at Γ. It passes over one filled level for every 20 anions, and up to as many empty ones that are spread over fewer than ten atoms. The optical permittivity is from r²SCAN in VASP.", "check_against_measurements": {"summary": "This method failed its check, against internal photoemission from one group on 12 channels and photoemission from seven groups on silicon. Between channels, a change in the insulator's conduction edge over the channel's valence edge was 0.68 eV off (root mean square), where 0.5 was allowed and predicting no change gives 0.70. A change of insulator was 0.69 eV off for electrons, against 0.64, and 0.87 for holes, against 0.92. Without silica, both were about twice as far off as predicting no change. Against internal photoemission, the conduction edges of insulators other than silica lay 0.5 eV too low on silicon, on average, and 0.5 eV too high on germanium. Barriers for holes were 0.7 eV too high on average, and Al₂O₃'s and HfO₂'s on silicon 0.9 to 2.3 eV too high. Nine of the alloy channels weren't compared, SiGe among them. The channel's gap, which the barrier for electrons subtracts, is unchecked, as are the density, the permittivity and the bonds.", "properties": {}}, "caveats": ["By our own rule, a cell is partly crystallised if its cations' strongest Bragg peak is over half a perfect crystal's. Glassy ones have 0.15 to 0.4 of it, and some lie between.", "The hybrid's gaps of these glasses can miss those of real films by about 2 eV either way. Silica's is 9.9 eV against a measured 8.9 (Afanas'ev and Stesmans, 2000)."], "quench_ps": 14.4, "partly_crystallised": false, "density_g_cm3": 6.478, "optical_permittivity_zz": 4.24, "gap_ev": {"r2scan": 3.137, "hse06": 3.991, "dielectric_dependent_pbe0": 4.631, "dielectric_dependent_pbe0_with_vibrations": 4.286}, "cations": {"Si": {"anions_around": 4.0, "median_bond_angstrom": 1.652}, "Ta": {"anions_around": 5.542, "median_bond_angstrom": 1.984}}, "largest_force_left_ev_angstrom": 0.046, "structure_from_learned_potential": {"lattice_angstrom": [[11.414, 0.0, 0.0], [0.0, 11.414, 0.0], [0.0, 0.0, 11.414]], "sites_fractional": [["N", 0.7203, 0.9453, 0.4593], ["O", 0.4344, 0.6412, 0.3615], ["Ta", 0.001, 0.6599, 0.0083], ["O", 0.985, 0.0827, 0.9055], ["Si", 0.348, 0.9128, 0.3432], ["O", 0.5359, 0.6554, 0.1392], ["O", 0.675, 0.6322, 0.3625], ["N", 0.2903, 0.1773, 0.0631], ["Ta", 0.1219, 0.719, 0.2284], ["O", 0.0333, 0.3642, 0.6455], ["O", 0.9996, 0.589, 0.7024], ["O", 0.6043, 0.2872, 0.0809], ["Ta", 0.0774, 0.4759, 0.8051], ["O", 0.9301, 0.1957, 0.3643], ["O", 0.4308, 0.4033, 0.0095], ["Ta", 0.2146, 0.7813, 0.8974], ["Ta", 0.9733, 0.3193, 0.468], ["N", 0.8654, 0.9739, 0.7126], ["Ta", 0.447, 0.432, 0.6244], ["O", 0.0171, 0.1039, 0.1676], ["Ta", 0.826, 0.3894, 0.9022], ["O", 0.8284, 0.4463, 0.7458], ["Si", 0.7354, 0.6622, 0.9119], ["Si", 0.9792, 0.0722, 0.3054], ["O", 0.6631, 0.0999, 0.2754], ["Ta", 0.9951, 0.2078, 0.0353], ["O", 0.8471, 0.2685, 0.0369], ["O", 0.4931, 0.0286, 0.558], ["O", 0.1188, 0.78, 0.0694], ["O", 0.3157, 0.1675, 0.4469], ["N", 0.2334, 0.452, 0.086], ["O", 0.4707, 0.8552, 0.0577], ["O", 0.8779, 0.2054, 0.6931], ["Si", 0.0082, 0.2501, 0.7296], ["O", 0.9529, 0.5116, 0.9361], ["N", 0.0751, 0.0106, 0.4048], ["Ta", 0.2995, 0.5102, 0.9417], ["Si", 0.3389, 0.293, 0.3849], ["O", 0.3513, 0.0064, 0.2365], ["N", 0.6143, 0.7489, 0.9308], ["O", 0.5163, 0.057, 0.032], ["Si", 0.7287, 0.9732, 0.311], ["Si", 0.2967, 0.6719, 0.3788], ["N", 0.3687, 0.6677, 0.9541], ["Ta", 0.4544, 0.1124, 0.7016], ["O", 0.1173, 0.9399, 0.623], ["N", 0.2635, 0.7994, 0.2952], ["Ta", 0.8136, 0.8777, 0.5832], ["N", 0.2376, 0.4329, 0.8046], ["O", 0.6416, 0.1064, 0.6911], ["N", 0.0201, 0.5916, 0.1565], ["N", 0.5863, 0.4701, 0.5501], ["Ta", 0.5819, 0.9291, 0.9354], ["Ta", 0.191, 0.091, 0.5345], ["O", 0.6758, 0.8557, 0.2445], ["O", 0.0139, 0.4315, 0.3647], ["N", 0.1437, 0.6127, 0.9097], ["O", 0.4571, 0.2616, 0.6397], ["O", 0.8187, 0.3639, 0.5037], ["Ta", 0.107, 0.8499, 0.4726], ["N", 0.4515, 0.2795, 0.278], ["O", 0.6744, 0.8106, 0.6346], ["N", 0.0634, 0.8407, 0.8507], ["Ta", 0.6116, 0.2569, 0.2386], ["Ta", 0.7646, 0.1195, 0.784], ["N", 0.235, 0.3306, 0.2836], ["O", 0.9542, 0.8039, 0.5429], ["O", 0.7889, 0.6656, 0.7788], ["O", 0.279, 0.9491, 0.464], ["O", 0.4477, 0.7836, 0.6033], ["Ta", 0.0239, 0.9799, 0.7738], ["N", 0.0046, 0.3143, 0.8658], ["Si", 0.3279, 0.7113, 0.6271], ["Si", 0.4915, 0.718, 0.0166], ["O", 0.1118, 0.2287, 0.4973], ["Ta", 0.7135, 0.4886, 0.4575], ["N", 0.2347, 0.7165, 0.5103], ["Ta", 0.5486, 0.3186, 0.9088], ["O", 0.496, 0.9632, 0.8061], ["O", 0.093, 0.1377, 0.7042], ["O", 0.273, 0.7699, 0.7443], ["Ta", 0.335, 0.3169, 0.1372], ["O", 0.8661, 0.988, 0.2803], ["O", 0.5081, 0.4274, 0.7925], ["Ta", 0.5679, 0.7257, 0.2859], ["O", 0.6832, 0.3811, 0.3169], ["O", 0.4648, 0.1939, 0.8574], ["O", 0.2739, 0.9295, 0.9667], ["N", 0.7082, 0.27, 0.86], ["O", 0.3683, 0.5771, 0.6494], ["O", 0.842, 0.7131, 0.9941], ["N", 0.4884, 0.8629, 0.3727], ["Si", 0.8577, 0.5762, 0.6908], ["O", 0.0213, 0.7802, 0.3392], ["O", 0.8101, 0.5889, 0.5586], ["Ta", 0.5543, 0.8856, 0.5288], ["O", 0.3004, 0.0801, 0.6723], ["O", 0.047, 0.3332, 0.1217], ["N", 0.2032, 0.584, 0.3035], ["Ta", 0.3587, 0.0261, 0.0721], ["O", 0.358, 0.3939, 0.483], ["O", 0.7239, 0.0082, 0.9104], ["Ta", 0.1252, 0.4498, 0.2246], ["O", 0.7207, 0.5179, 0.9462]]}, "structure_after_r2scan": {"lattice_angstrom": [[11.646, 0.198, -0.078], [0.198, 11.23, 0.023], [-0.078, 0.023, 11.183]], "sites_fractional": [["N", 0.7164, 0.9052, 0.4618], ["O", 0.4329, 0.6386, 0.3543], ["Ta", 0.0092, 0.6764, 0.9832], ["O", 0.9744, 0.0782, 0.8998], ["Si", 0.3412, 0.9118, 0.3454], ["O", 0.5333, 0.6435, 0.1333], ["O", 0.6691, 0.6429, 0.3615], ["N", 0.3123, 0.1855, 0.0588], ["Ta", 0.1214, 0.7192, 0.2218], ["O", 0.0277, 0.3597, 0.6417], ["O", 0.996, 0.585, 0.6898], ["O", 0.5994, 0.2818, 0.0929], ["Ta", 0.0768, 0.4675, 0.7966], ["O", 0.9147, 0.194, 0.3709], ["O", 0.4402, 0.4144, 0.0081], ["Ta", 0.2275, 0.7842, 0.9006], ["Ta", 0.9745, 0.324, 0.4564], ["N", 0.8584, 0.9575, 0.7086], ["Ta", 0.4505, 0.4361, 0.6263], ["O", 0.0003, 0.0984, 0.1719], ["Ta", 0.8279, 0.3947, 0.9006], ["O", 0.818, 0.4543, 0.7386], ["Si", 0.7432, 0.6732, 0.9167], ["Si", 0.9682, 0.0673, 0.3124], ["O", 0.664, 0.092, 0.2969], ["Ta", 0.9884, 0.2032, 0.0343], ["O", 0.8531, 0.2895, 0.0497], ["O", 0.489, 0.0272, 0.5617], ["O", 0.1319, 0.7863, 0.0634], ["O", 0.3125, 0.1702, 0.4567], ["N", 0.2441, 0.4514, 0.0735], ["O", 0.4697, 0.8513, 0.0654], ["O", 0.8696, 0.2023, 0.6827], ["Si", 0.9962, 0.2443, 0.7239], ["O", 0.9573, 0.5213, 0.9229], ["N", 0.0732, 0.0109, 0.4084], ["Ta", 0.3011, 0.507, 0.9228], ["Si", 0.3408, 0.2931, 0.3895], ["O", 0.3375, 0.0109, 0.2389], ["N", 0.6157, 0.7503, 0.9343], ["O", 0.5236, 0.053, 0.0521], ["Si", 0.7274, 0.9577, 0.3169], ["Si", 0.2968, 0.6669, 0.3753], ["N", 0.3685, 0.6732, 0.9457], ["Ta", 0.4513, 0.1127, 0.7067], ["O", 0.1198, 0.9328, 0.6285], ["N", 0.2601, 0.7988, 0.2955], ["Ta", 0.8032, 0.8341, 0.5933], ["N", 0.2321, 0.4116, 0.7999], ["O", 0.6388, 0.1074, 0.6922], ["N", 0.0345, 0.5961, 0.1364], ["N", 0.5878, 0.4796, 0.556], ["Ta", 0.5874, 0.9326, 0.9462], ["Ta", 0.1879, 0.0904, 0.5381], ["O", 0.6703, 0.8554, 0.2324], ["O", 0.0157, 0.4221, 0.3377], ["N", 0.1534, 0.6089, 0.8971], ["O", 0.4602, 0.2642, 0.6417], ["O", 0.8359, 0.404, 0.5049], ["Ta", 0.1032, 0.8446, 0.4746], ["N", 0.4574, 0.2731, 0.2914], ["O", 0.6544, 0.8222, 0.6605], ["N", 0.056, 0.8257, 0.8569], ["Ta", 0.6136, 0.2511, 0.2545], ["Ta", 0.7659, 0.1108, 0.7781], ["N", 0.2472, 0.3342, 0.2776], ["O", 0.9604, 0.803, 0.548], ["O", 0.8006, 0.6813, 0.7816], ["O", 0.2767, 0.9481, 0.4701], ["O", 0.4435, 0.7745, 0.5987], ["Ta", 0.0149, 0.9656, 0.7693], ["N", 0.9939, 0.312, 0.8612], ["Si", 0.325, 0.7112, 0.6292], ["Si", 0.4917, 0.7154, 0.0115], ["O", 0.1107, 0.2316, 0.4863], ["Ta", 0.7077, 0.5016, 0.4565], ["N", 0.2344, 0.709, 0.5101], ["Ta", 0.5586, 0.3194, 0.914], ["O", 0.4943, 0.9677, 0.8174], ["O", 0.0815, 0.1298, 0.6973], ["O", 0.2709, 0.785, 0.7407], ["Ta", 0.3569, 0.3232, 0.1367], ["O", 0.8618, 0.9781, 0.2933], ["O", 0.5112, 0.4305, 0.7953], ["Ta", 0.5581, 0.7308, 0.2765], ["O", 0.6793, 0.3819, 0.3306], ["O", 0.4758, 0.1959, 0.8639], ["O", 0.2759, 0.9365, 0.9615], ["N", 0.7161, 0.2715, 0.8644], ["O", 0.3628, 0.5765, 0.6715], ["O", 0.8483, 0.7255, 0.9966], ["N", 0.4825, 0.8651, 0.3687], ["Si", 0.8569, 0.5823, 0.689], ["O", 0.0217, 0.7778, 0.3372], ["O", 0.7971, 0.6322, 0.5635], ["Ta", 0.5491, 0.8795, 0.5351], ["O", 0.2982, 0.0879, 0.6821], ["O", 0.0721, 0.3163, 0.1052], ["N", 0.2057, 0.5808, 0.2971], ["Ta", 0.364, 0.0265, 0.0746], ["O", 0.3606, 0.4014, 0.4835], ["O", 0.7237, 0.0084, 0.9145], ["Ta", 0.1344, 0.4495, 0.2072], ["O", 0.7306, 0.5289, 0.9503]]}, "run_times": ["r²SCAN and HSE06 on the channel's crystal in our DFT code (8 atoms): 322 s on 16 vCPUs (Intel Xeon).", "melt, quench and vibrations of the glass with PET-MAD, 6 runs (104 atoms): 2,142 to 2,829 s each on 4 vCPUs (AMD EPYC).", "r²SCAN relaxation of the glass in our DFT code, 6 runs (104 atoms): 184 to 1,040 s each on 16 vCPUs (AMD EPYC, Intel Xeon).", "levels of the glass in our DFT code, once with HSE06 and twice with dielectric-dependent PBE0, 6 runs (104 atoms): 223 to 390 s each on 16 vCPUs (AMD EPYC, Intel Xeon).", "melt and quench of the insulator on the channel with PET-MAD, 10 runs (242 atoms): 664 to 1,554 s each on 16 vCPUs (AMD EPYC, Intel Xeon).", "r²SCAN relaxation of the stack in our DFT code, 10 runs (242 atoms): 220 to 844 s each on 16 vCPUs (AMD EPYC, Intel Xeon)."]}